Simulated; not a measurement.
{"material": "amorphous Zr₉₃Hf₇ oxide", "nominal_atomic_percent": {"Hf": 2.33, "O": 66.67, "Zr": 31.0}, "how_its_cells_were_made": "The learned potential PET-MAD-S 1.6 cooled 6 melts of about 100 atoms (starting temperature 3700 to 4400 K) at 81 to 97 K/ps, with its pressure corrected to DFT's, to 45% of their starting temperature, and then to 300 K in a few ps. VASP, in r²SCAN+rVV10 without spin, then relaxed each glass's atoms and volume at 0 K. Springs kept the hot anions from pairing. So fast a quench leaves more disorder than a real glass has, and the composition may really crystallise or unmix.", "cell": "Number 1 of 6. One cell's values scatter about the glass's.", "atoms_in_the_cell": {"Hf": 2, "O": 66, "Zr": 31}, "structure": {"method": "A learned potential's quench, last relaxed in r²SCAN+rVV10 by our DFT code.", "cubic_cell_side_angstrom": 10.564, "positions_angstrom": {"Hf": [[0.58, 9.51, 4.95], [7.59, 3.14, 2.3]], "O": [[8.83, 1.96, 6.94], [0.78, 0.13, 9.41], [7.24, 4.37, 3.95], [4.01, 6.43, 1.81], [9.73, 5.0, 4.52], [1.91, 0.04, 3.82], [7.58, 7.32, 8.39], [1.69, 4.64, 6.29], [3.96, 8.68, 3.05], [4.78, 1.61, 3.12], [3.38, 3.58, 0.59], [9.81, 7.77, 4.84], [1.73, 7.03, 7.16], [3.49, 10.38, 8.76], [2.07, 2.88, 3.37], [7.46, 4.05, 6.34], [8.23, 1.48, 1.39], [4.47, 8.44, 0.11], [9.31, 5.31, 9.38], [9.64, 10.04, 6.19], [3.48, 1.34, 5.59], [3.93, 9.34, 5.78], [6.57, 10.04, 9.19], [3.52, 3.47, 8.7], [4.38, 4.66, 3.8], [7.14, 3.29, 8.93], [4.11, 3.73, 6.29], [9.74, 7.56, 0.0], [1.51, 8.15, 1.4], [4.72, 7.96, 7.72], [1.83, 2.05, 7.44], [1.79, 7.87, 4.7], [2.02, 8.01, 9.44], [4.1, 6.37, 5.76], [1.22, 5.19, 0.85], [5.69, 7.04, 3.99], [7.93, 8.4, 2.93], [0.28, 1.89, 5.27], [7.11, 9.3, 6.65], [5.86, 3.43, 1.3], [8.89, 4.3, 1.37], [9.72, 6.19, 7.03], [10.55, 2.55, 9.24], [0.61, 0.04, 1.36], [6.14, 10.05, 1.6], [1.64, 5.6, 3.62], [6.99, 6.15, 2.08], [8.89, 0.46, 8.98], [6.06, 9.82, 4.21], [0.64, 2.62, 1.16], [3.35, 0.48, 0.86], [9.86, 8.56, 8.27], [8.91, 9.79, 0.83], [6.66, 5.44, 9.98], [1.48, 10.05, 6.7], [9.83, 10.22, 3.41], [5.61, 5.37, 7.64], [5.27, 1.75, 9.48], [7.02, 7.86, 0.26], [1.69, 5.3, 9.02], [9.74, 2.87, 3.23], [9.69, 6.52, 2.34], [7.32, 6.73, 5.75], [5.74, 1.34, 6.87], [7.65, 1.74, 4.0], [4.1, 5.86, 9.61]], "Zr": [[0.64, 1.4, 2.95], [7.74, 5.13, 8.03], [5.77, 7.97, 2.08], [3.42, 6.78, 3.79], [7.64, 10.48, 2.96], [5.26, 3.85, 9.93], [8.07, 6.4, 3.8], [4.05, 10.55, 4.06], [1.62, 3.54, 10.0], [2.84, 8.81, 7.48], [5.68, 8.32, 5.75], [8.72, 8.19, 6.6], [0.04, 0.92, 7.51], [0.15, 6.73, 8.75], [4.02, 3.26, 2.47], [10.11, 8.56, 1.89], [5.66, 7.22, 9.31], [9.91, 1.21, 0.08], [3.92, 1.62, 7.66], [0.67, 6.22, 5.42], [2.65, 6.61, 0.37], [0.18, 4.58, 2.52], [8.8, 2.96, 5.16], [5.65, 4.86, 5.46], [5.07, 10.51, 10.52], [2.13, 2.81, 5.51], [8.33, 9.05, 9.61], [8.34, 6.09, 0.53], [2.05, 9.8, 0.07], [7.15, 1.4, 8.16], [3.33, 5.31, 7.52]]}}, "density": {"method": "The volume that VASP's r²SCAN+rVV10 gave after the learned potential's quench.", "known_error": "It was 4% from the measured density (root mean square) in 45 oxide glasses and dense films.", "g_per_cm3": 5.97}, "thermal_conductivity": {"method": "Calculated by the harmonic theory of Allen and Feldman, in r²SCAN+rVV10 without spin, by our plane-wave PAW DFT code. That relaxed the cell's atoms again at its volume, to 0.003 eV/Å, and found its force constants by perturbation theory, at 500 eV and Γ. They were interpolated to 4×4×4 wavevectors, with the long-ranged forces of the Born charges. A mode's diffusivity sums its couplings to the others by the heat flux, and we gave that sum's delta function a Gaussian's standard deviation of 1.2 meV, which is four spacings of the lower half of the modes. The modes have Bose–Einstein statistics, and the structure is frozen at every temperature. Anharmonicity, the long free paths of sound waves, any electrons' heat and a film's interfaces are left out.", "known_error": "It usually reads low, and it failed its check on films. For about 55 bulk oxide glasses at room temperature, it gave a median 0.8 of the measured value, and 0.65 to 1.1 for eight in ten. About a quarter of those were measured as diffusivities, which we multiplied by our own heat capacities. For 19 oxide and nitride films the median was 0.8 too, but that range was 0.5 to 1.6, and it predicted the changes between one laboratory's films no better than assuming none. In–Zn and In–Ga–Zn oxides read 0.45 to 0.75, and no oxide of Hf or Zr could be checked. Other temperatures are nearly unchecked, and the cold values can be much lower still, as Si₃N₄'s was at 100 K.", "at_300_k_w_per_m_k": 1.1, "along_x_y_and_z_at_300_k_w_per_m_k": [1.07, 1.05, 1.18], "by_temperature_w_per_m_k": {"100 K": 0.507, "150 K": 0.738, "200 K": 0.904, "250 K": 1.02, "300 K": 1.1, "400 K": 1.2, "500 K": 1.25, "600 K": 1.28}}, "dielectric_response": {"method": "Perturbation theory in r²SCAN+rVV10 by our DFT code, on a shifted 2×2×2 mesh, with the ions' part from the harmonic modes at Γ. One soft mode can dominate that part in a cell.", "known_error": "These weren't themselves checked against measurements. In 356 oxide cells both constants were a median 2% above those of a method in VASP, whose static constant erred by about 25% against measured oxides. That one was 1.6 to 1.8 times too high for five of nine films with much La or Zr, and only 0.4 to 0.6 of the four highest measured constants, those of Nb₂O₅, SrTa₂O₆, LaLuO₃ and a bismuth borate.", "electronic_dielectric_constant": 4.93, "static_dielectric_constant": 25.8, "mean_born_charges_e": {"Hf": 5.01, "O": -2.59, "Zr": 5.19}}, "run_times": ["r²SCAN+rVV10 relaxation, perturbation theory with a field and Allen–Feldman sums in our DFT code (99 atoms): 600 s on 16 vCPUs (AMD EPYC)."]}